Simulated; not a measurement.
{"formula": "Cs2GeVF6", "space_group": "Fm-3m", "property": "relaxed structure and formation energy", "method": {"name": "r²SCAN+U (U = 1 eV on V)", "program": "dft", "known_error": "On oxides and halides with a U in our tests, it missed measured formation enthalpies by 0.03 eV per atom and volumes by 1% on average. Its competing phases and elements may have used any of our builds. Put on one zero, their energies agreed within 0.13 meV per atom in nine of ten, but about one magnetic run in fifty ended in another state."}, "notes": ["A learned potential took the relaxation's first steps, and DFT finished it. No distortion of lower symmetry was looked for, except any that an order of spins or orbitals brings, so the crystal may be unstable against one.", "The hull is built from a list of measured and predicted phases of these elements, in the same method. Most of those were relaxed by a learned potential and then loosely by DFT, which in a few left the potential's cell as it was.", "The energies of the metals with a U, and of O₂, F₂ and Cl₂, each have a shift that is fitted to measured formation enthalpies.", "In our tests on fluorides of Cr and Co, the method favoured the metal's higher valence by about 0.2 eV per metal atom, which bears on the energy above the hull.", "Our list of phases has no other structure of this formula, so none was compared.", "In our tests on five chlorides and bromides, the gap in r²SCAN with a U was up to 1.5 eV too narrow. We have tested no fluoride, whose gap may be several eV too narrow.", "r²SCAN+U can choose the wrong magnetic order, or give one to a crystal that really has none."], "caution": "Some of these results are doubtful; see the notes after them.", "structure": {"cell": {"a": 8.778}, "sites": [["Cs", "8c", 0.25, 0.25, 0.25], ["Ge", "4a", 0, 0, 0], ["V", "4b", 0.5, 0.5, 0.5], ["F", "24e", 0.2585, 0, 0]], "relaxed_in": "r²SCAN+U (U = 1 eV on V)", "before_relaxation": {"source": "a calculated one from the Alexandria database", "space_group": "Fm-3m", "cell": {"a": 8.913}, "sites": [["Cs", "8c", 0.25, 0.25, 0.25], ["Ge", "4a", 0, 0, 0], ["V", "4b", 0.5, 0.5, 0.5], ["F", "24e", 0.2571, 0, 0]]}}, "values": {"formation_energy_eV_per_atom": -2.74, "energy_above_hull_meV_per_atom": 190, "band_gap_eV": 2.46, "gap_is_direct": false, "least_direct_gap_eV": 2.53, "density_g_per_cm3": 4.94, "volume_Å3_per_atom": 16.91, "magnetic_order": "ferromagnetic", "kind_of_order_is_decided_in_this_method": false, "net_moment_μB_per_formula_unit": 3.0, "dimensions_of_bonding": 3, "is_polar": false, "nearest_neighbours_Å": {"V–F": 2.12, "Ge–F": 2.27, "Cs–F": 3.1}, "neighbours": {"Cs": "12 F at 3.10 Å [CsF₁₂ cuboctahedron]", "Ge": "6 F at 2.27 Å [GeF₆ octahedron]", "V": "6 F at 2.12 Å [VF₆ octahedron]", "F": "1 V at 2.12 Å, 1 Ge at 2.27 Å (V–F–Ge 180°) and 4 Cs at 3.10 Å"}, "shortest_distances_of_other_pairs_Å": {"Cs–Ge": 3.8, "Cs–V": 3.8}, "lowest_mixture_of_other_formulas": [{"formula": "Cs2VF5", "space_group": "P4/mmm", "share_of_atoms": 0.4, "formation_energy_eV_per_atom": -3.203, "structure_is_by_analogy": true}, {"formula": "CsVF4", "space_group": "Pmmn", "share_of_atoms": 0.3, "formation_energy_eV_per_atom": -3.224, "structure_is_from": "the Materials Project"}, {"formula": "Cs2GeF6", "space_group": "Fm-3m", "share_of_atoms": 0.225, "formation_energy_eV_per_atom": -3.031, "structure_is_from": "the Materials Project"}, {"formula": "Ge", "share_of_atoms": 0.075}], "energy_above_that_mixture_meV_per_atom": 190}, "notes_on_the_results": {"notes": ["Another state ties with parallel spins, which are shown by convention.", "The lowest orders that were compared lie within 1 meV per magnetic atom of each other, so in this method the crystal would order only below about 10 K, if at all, unless other pairs of spins couple more strongly.", "Through its 6 F, Ge shares corners with 6 V. Through its 6 F, V shares corners with 6 Ge. That count leaves out Cs.", "The formation energy is relative to bcc Cs, diamond Ge, V's fitted energy and F₂'s fitted energy.", "The magnetic order is undecided, since the lowest states are too close to rank with confidence.", "The gap depends on the order: in r²SCAN+U and on the same k-points, another state, with opposed spins and no net moment, has a gap that is 0.12 eV wider.", "Occupations of the d shells' natural orbitals, out of 1 for each spin, with U = 1 eV on V: V, majority 0.99 × 3, 0.11 × 2 and minority 0.09 × 2, 0.03 × 3.", "The band gap is indirect, from X to a point near k = (0.43, 0, 0). Both edges of the gap belong to the majority spin. The least direct gap within one spin lies at a point near k = (0.45, 0, 0). Here k is in the reciprocal axes of the conventional cell."]}, "run_times": {"relaxation_and_ground_state": ["The learned potential PET-OMat, first guess at the structure, which DFT may not use (10 atoms): 11 s on 4 vCPUs (Intel Xeon).", "r²SCAN+U single point, 5 runs (spin-polarised): from 5 s (10 atoms, 4×4×4 k-mesh, light settings) to 19 s (20 atoms, 32 k-points, light settings) on 4 vCPUs (Intel Xeon), summing to 65 s.", "r²SCAN+U single point (20 atoms, 108 k-points, spin-polarised): 14 s on 16 vCPUs (Intel Xeon).", "r²SCAN+U relaxation (10 atoms, 4×4×4 k-mesh, spin-polarised, 5 steps): 12 s on 4 vCPUs (Intel Xeon).", "r²SCAN+U single point (10 atoms, 4×4×4 k-mesh, light settings): 4 s on 4 vCPUs (Intel Xeon).", "r²SCAN+U single point with band energies, 3 runs (10 atoms, 6×6×6 k-mesh, spin-polarised): from 10 s (bands at 28 k-points) to 14 s (bands at 33 k-points) on 4 vCPUs (Intel Xeon), summing to 35 s.", "Together these used 12 vCPU-minutes."]}}